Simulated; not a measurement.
{"material": "amorphous Ca₀.₇Ta₀.₃O₁.₄₅ on GaN", "family": "amorphous insulators on GaN and silicon carbide", "design": {"channel": "GaN", "host": "Ca", "guest": "Ta", "share": 0.3, "nitrogen": 0}, "what": "one periodic stack of amorphous Ca₀.₇Ta₀.₃O₁.₄₅ and GaN(0001), with two interfaces", "formula": "Ca32Ga120Ta14H18N120O76", "method": "Quenched from the melt with the learned potential PET-MAD, and partly relaxed in r²SCAN with the channel's inner planes held. The barriers use this stack's line-up, HSE06 edges for the channel, and dielectric-dependent PBE0 edges for the vibrating glass. The channel is two mirrored halves, whose backs are capped with hydrogen and face each other across a gap.", "check_against_measurements": {"summary": "Barriers for holes were compared with 18 photoemission values from three groups, mostly of simple oxides on GaN. A change of insulator within one group's values was 0.63 eV off, against 1.03 eV for predicting no change, but among the metal oxides alone it was hardly better than predicting no change. Barriers for electrons failed the same check (1.6 eV off, no better than no change), and oxynitrides, the interface's own dipole and the other properties are unchecked.", "properties": {"barrier for holes": {"bar": "missed, with an error in a change of 0.63 eV, where 0.5 was allowed and predicting no change gives 1.03", "least_change_taken_as_resolved": "0.65 eV"}}, "failed": {"barrier for electrons": "an error in a change of 1.63 eV, against a bar of 0.50 and 1.60 for predicting no change"}}, "known_limit": "Against 12 measured cases on GaN and SiC, ten of this method's conduction edges were within about 0.8 eV, as often high as low. MgO's was about 3 eV too low, and that of an oxide of Al and Ti 1.5 eV too high. So a change in the barrier for electrons between insulators was no better than predicting none.", "caveats": ["By our own rule, a cell is partly crystallised if its cations' strongest Bragg peak is over half a perfect crystal's. Glassy ones have 0.15 to 0.4 of it, and some lie between.", "The hybrid's gaps of these glasses can miss those of real films by about 2 eV either way. Silica's is 9.9 eV against a measured 8.9 (Afanas'ev and Stesmans, 2000), and MgO's barriers on GaN are 2.3 eV for holes and 0.1 for electrons, against a measured 1.2 and 2.8 (Supardan and colleagues, 2019)."], "quench_ps": 13.8, "partly_crystallised": false, "strongest_bragg_peak_of_the_cations": 0.234, "barriers_ev": {"electrons": 1.488, "holes": 1.291}, "r2scan_gap_at_one_k_point_ev": 2.016, "largest_force_left_ev_angstrom": 0.032, "structure_from_learned_potential": {"lattice_angstrom": [[9.567, 5.524, 0.0], [-9.567, 5.524, 0.0], [0.0, 0.0, 48.617]], "sites_fractional": [["Ga", 0.0035, 0.5035, 0.5769], ["Ga", 0.1671, 0.8375, 0.5772], ["Ga", 0.9984, 0.9971, 0.5799], ["Ga", 0.1659, 0.3358, 0.5775], ["Ga", 0.3323, 0.6676, 0.5768], ["Ga", 0.3361, 0.1719, 0.576], ["Ga", 0.5016, 0.5032, 0.5791], ["Ga", 0.6634, 0.8311, 0.5753], ["Ga", 0.5018, 0.004, 0.5752], ["Ga", 0.6668, 0.3362, 0.5762], ["Ga", 0.8323, 0.6659, 0.5788], ["Ga", 0.8328, 0.1672, 0.5781], ["N", 0.168, 0.6694, 0.5637], ["N", 0.3348, 0.0047, 0.5634], ["N", 0.1655, 0.1677, 0.5653], ["N", 0.3343, 0.5012, 0.5645], ["N", 0.4969, 0.8347, 0.5635], ["N", 0.5014, 0.3392, 0.5637], ["N", 0.6666, 0.6656, 0.5639], ["N", 0.8329, 0.9995, 0.5646], ["N", 0.668, 0.1695, 0.5633], ["N", 0.8357, 0.5003, 0.5641], ["N", 0.9979, 0.8333, 0.5643], ["N", 0.0002, 0.3346, 0.5642], ["Ga", 0.1668, 0.667, 0.5237], ["Ga", 0.3331, 0.0003, 0.5234], ["Ga", 0.1657, 0.1663, 0.5244], ["Ga", 0.3339, 0.4999, 0.5241], ["Ga", 0.4993, 0.8332, 0.5233], ["Ga", 0.5004, 0.3347, 0.5237], ["Ga", 0.6668, 0.6657, 0.524], ["Ga", 0.8341, 0.0003, 0.5243], ["Ga", 0.6675, 0.1674, 0.5235], ["Ga", 0.834, 0.5005, 0.524], ["Ga", 0.9992, 0.8333, 0.5244], ["Ga", 0.9999, 0.3335, 0.524], ["N", 0.0, 0.5, 0.5105], ["N", 0.1667, 0.8333, 0.5105], ["N", 0.0, 0.0, 0.5105], ["N", 0.1667, 0.3333, 0.5105], ["N", 0.3333, 0.6667, 0.5105], ["N", 0.3333, 0.1667, 0.5105], ["N", 0.5, 0.5, 0.5105], ["N", 0.6667, 0.8333, 0.5105], ["N", 0.5, 0.0, 0.5105], ["N", 0.6667, 0.3333, 0.5105], ["N", 0.8333, 0.6667, 0.5105], ["N", 0.8333, 0.1667, 0.5105], ["Ga", 0.0, 0.5, 0.4703], ["Ga", 0.1667, 0.8333, 0.4703], ["Ga", 0.0, 0.0, 0.4703], ["Ga", 0.1667, 0.3333, 0.4703], ["Ga", 0.3333, 0.6667, 0.4703], ["Ga", 0.3333, 0.1667, 0.4703], ["Ga", 0.5, 0.5, 0.4703], ["Ga", 0.6667, 0.8333, 0.4703], ["Ga", 0.5, 0.0, 0.4703], ["Ga", 0.6667, 0.3333, 0.4703], ["Ga", 0.8333, 0.6667, 0.4703], ["Ga", 0.8333, 0.1667, 0.4703], ["N", 0.1667, 0.6667, 0.4571], ["N", 0.3333, 1.0, 0.4571], ["N", 0.1667, 0.1667, 0.4571], ["N", 0.3333, 0.5, 0.4571], ["N", 0.5, 0.8333, 0.4571], ["N", 0.5, 0.3333, 0.4571], ["N", 0.6667, 0.6667, 0.4571], ["N", 0.8333, 1.0, 0.4571], ["N", 0.6667, 0.1667, 0.4571], ["N", 0.8333, 0.5, 0.4571], ["N", 0.0, 0.8333, 0.4571], ["N", 1.0, 0.3333, 0.4571], ["Ga", 0.1667, 0.6667, 0.4169], ["Ga", 0.3333, 1.0, 0.4169], ["Ga", 0.1667, 0.1667, 0.4169], ["Ga", 0.3333, 0.5, 0.4169], ["Ga", 0.5, 0.8333, 0.4169], ["Ga", 0.5, 0.3333, 0.4169], ["Ga", 0.6667, 0.6667, 0.4169], ["Ga", 0.8333, 1.0, 0.4169], ["Ga", 0.6667, 0.1667, 0.4169], ["Ga", 0.8333, 0.5, 0.4169], ["Ga", 0.0, 0.8333, 0.4169], ["Ga", 1.0, 0.3333, 0.4169], ["N", 0.0, 0.5, 0.4037], ["N", 0.1667, 0.8333, 0.4037], ["N", 0.0, 0.0, 0.4037], ["N", 0.1667, 0.3333, 0.4037], ["N", 0.3333, 0.6667, 0.4037], ["N", 0.3333, 0.1667, 0.4037], ["N", 0.5, 0.5, 0.4037], ["N", 0.6667, 0.8333, 0.4037], ["N", 0.5, 0.0, 0.4037], ["N", 0.6667, 0.3333, 0.4037], ["N", 0.8333, 0.6667, 0.4037], ["N", 0.8333, 0.1667, 0.4037], ["Ga", 0.0, 0.5, 0.3634], ["Ga", 0.1667, 0.8333, 0.3634], ["Ga", 0.0, 0.0, 0.3634], ["Ga", 0.1667, 0.3333, 0.3634], ["Ga", 0.3333, 0.6667, 0.3634], ["Ga", 0.3333, 0.1667, 0.3634], ["Ga", 0.5, 0.5, 0.3634], ["Ga", 0.6667, 0.8333, 0.3634], ["Ga", 0.5, 0.0, 0.3634], ["Ga", 0.6667, 0.3333, 0.3634], ["Ga", 0.8333, 0.6667, 0.3634], ["Ga", 0.8333, 0.1667, 0.3634], ["N", 0.1667, 0.6667, 0.3503], ["N", 0.3333, 1.0, 0.3503], ["N", 0.1667, 0.1667, 0.3503], ["N", 0.3333, 0.5, 0.3503], ["N", 0.5, 0.8333, 0.3503], ["N", 0.5, 0.3333, 0.3503], ["N", 0.6667, 0.6667, 0.3503], ["N", 0.8333, 1.0, 0.3503], ["N", 0.6667, 0.1667, 0.3503], ["N", 0.8333, 0.5, 0.3503], ["N", 0.0, 0.8333, 0.3503], ["N", 1.0, 0.3333, 0.3503], ["H", 0.3333, 1.0, 0.3293], ["H", 0.1667, 0.1667, 0.3293], ["H", 0.3333, 0.5, 0.3293], ["H", 0.5, 0.8333, 0.3293], ["H", 0.6667, 0.6667, 0.3293], ["H", 0.6667, 0.1667, 0.3293], ["H", 0.8333, 0.5, 0.3293], ["H", 0.0, 0.8333, 0.3293], ["H", 1.0, 0.3333, 0.3293], ["Ga", 0.0015, 0.5036, 0.0008], ["Ga", 0.1744, 0.8378, 0.9969], ["Ga", 0.0012, 0.0086, 0.0018], ["Ga", 0.1658, 0.3337, 0.0015], ["Ga", 0.3356, 0.6691, 0.9976], ["Ga", 0.3331, 0.167, 0.9998], ["Ga", 0.4991, 0.5003, 0.0074], ["Ga", 0.67, 0.8409, 0.9987], ["Ga", 0.5031, 0.003, 0.0006], ["Ga", 0.6736, 0.3346, 0.9977], ["Ga", 0.8272, 0.658, 0.0001], ["Ga", 0.8347, 0.1695, 0.0009], ["N", 0.1705, 0.6713, 0.0124], ["N", 0.3337, 0.0028, 0.0132], ["N", 0.1707, 0.1701, 0.0145], ["N", 0.333, 0.5017, 0.0137], ["N", 0.5014, 0.8331, 0.0129], ["N", 0.5045, 0.3342, 0.0121], ["N", 0.6661, 0.67, 0.0129], ["N", 0.8329, 0.0016, 0.0145], ["N", 0.6693, 0.1714, 0.0136], ["N", 0.8324, 0.4982, 0.014], ["N", 0.9988, 0.8329, 0.0106], ["N", 0.0018, 0.3367, 0.0138], ["Ga", 0.1677, 0.6682, 0.0526], ["Ga", 0.3328, 0.9995, 0.053], ["Ga", 0.1675, 0.167, 0.054], ["Ga", 0.3315, 0.5009, 0.0542], ["Ga", 0.5002, 0.833, 0.0528], ["Ga", 0.501, 0.3312, 0.0536], ["Ga", 0.6688, 0.6697, 0.0539], ["Ga", 0.8329, 0.0001, 0.0539], ["Ga", 0.6671, 0.1674, 0.0533], ["Ga", 0.8329, 0.4991, 0.0536], ["Ga", 0.0009, 0.8332, 0.0522], ["Ga", 0.9997, 0.3336, 0.0536], ["N", 0.0, 0.5, 0.0666], ["N", 0.1667, 0.8333, 0.0666], ["N", 0.0, 0.0, 0.0666], ["N", 0.1667, 0.3333, 0.0666], ["N", 0.3333, 0.6667, 0.0666], ["N", 0.3333, 0.1667, 0.0666], ["N", 0.5, 0.5, 0.0666], ["N", 0.6667, 0.8333, 0.0666], ["N", 0.5, 0.0, 0.0666], ["N", 0.6667, 0.3333, 0.0666], ["N", 0.8333, 0.6667, 0.0666], ["N", 0.8333, 0.1667, 0.0666], ["Ga", 0.0, 0.5, 0.1068], ["Ga", 0.1667, 0.8333, 0.1068], ["Ga", 0.0, 0.0, 0.1068], ["Ga", 0.1667, 0.3333, 0.1068], ["Ga", 0.3333, 0.6667, 0.1068], ["Ga", 0.3333, 0.1667, 0.1068], ["Ga", 0.5, 0.5, 0.1068], ["Ga", 0.6667, 0.8333, 0.1068], ["Ga", 0.5, 0.0, 0.1068], ["Ga", 0.6667, 0.3333, 0.1068], ["Ga", 0.8333, 0.6667, 0.1068], ["Ga", 0.8333, 0.1667, 0.1068], ["N", 0.1667, 0.6667, 0.12], ["N", 0.3333, 1.0, 0.12], ["N", 0.1667, 0.1667, 0.12], ["N", 0.3333, 0.5, 0.12], ["N", 0.5, 0.8333, 0.12], ["N", 0.5, 0.3333, 0.12], ["N", 0.6667, 0.6667, 0.12], ["N", 0.8333, 1.0, 0.12], ["N", 0.6667, 0.1667, 0.12], ["N", 0.8333, 0.5, 0.12], ["N", 0.0, 0.8333, 0.12], ["N", 1.0, 0.3333, 0.12], ["Ga", 0.1667, 0.6667, 0.1603], ["Ga", 0.3333, 1.0, 0.1603], ["Ga", 0.1667, 0.1667, 0.1603], ["Ga", 0.3333, 0.5, 0.1603], ["Ga", 0.5, 0.8333, 0.1603], ["Ga", 0.5, 0.3333, 0.1603], ["Ga", 0.6667, 0.6667, 0.1603], ["Ga", 0.8333, 1.0, 0.1603], ["Ga", 0.6667, 0.1667, 0.1603], ["Ga", 0.8333, 0.5, 0.1603], ["Ga", 0.0, 0.8333, 0.1603], ["Ga", 1.0, 0.3333, 0.1603], ["N", 0.0, 0.5, 0.1734], ["N", 0.1667, 0.8333, 0.1734], ["N", 0.0, 0.0, 0.1734], ["N", 0.1667, 0.3333, 0.1734], ["N", 0.3333, 0.6667, 0.1734], ["N", 0.3333, 0.1667, 0.1734], ["N", 0.5, 0.5, 0.1734], ["N", 0.6667, 0.8333, 0.1734], ["N", 0.5, 0.0, 0.1734], ["N", 0.6667, 0.3333, 0.1734], ["N", 0.8333, 0.6667, 0.1734], ["N", 0.8333, 0.1667, 0.1734], ["Ga", 0.0, 0.5, 0.2137], ["Ga", 0.1667, 0.8333, 0.2137], ["Ga", 0.0, 0.0, 0.2137], ["Ga", 0.1667, 0.3333, 0.2137], ["Ga", 0.3333, 0.6667, 0.2137], ["Ga", 0.3333, 0.1667, 0.2137], ["Ga", 0.5, 0.5, 0.2137], ["Ga", 0.6667, 0.8333, 0.2137], ["Ga", 0.5, 0.0, 0.2137], ["Ga", 0.6667, 0.3333, 0.2137], ["Ga", 0.8333, 0.6667, 0.2137], ["Ga", 0.8333, 0.1667, 0.2137], ["N", 0.1667, 0.6667, 0.2268], ["N", 0.3333, 1.0, 0.2268], ["N", 0.1667, 0.1667, 0.2268], ["N", 0.3333, 0.5, 0.2268], ["N", 0.5, 0.8333, 0.2268], ["N", 0.5, 0.3333, 0.2268], ["N", 0.6667, 0.6667, 0.2268], ["N", 0.8333, 1.0, 0.2268], ["N", 0.6667, 0.1667, 0.2268], ["N", 0.8333, 0.5, 0.2268], ["N", 0.0, 0.8333, 0.2268], ["N", 1.0, 0.3333, 0.2268], ["H", 0.3333, 1.0, 0.2478], ["H", 0.1667, 0.1667, 0.2478], ["H", 0.3333, 0.5, 0.2478], ["H", 0.5, 0.8333, 0.2478], ["H", 0.6667, 0.6667, 0.2478], ["H", 0.6667, 0.1667, 0.2478], ["H", 0.8333, 0.5, 0.2478], ["H", 0.0, 0.8333, 0.2478], ["H", 1.0, 0.3333, 0.2478], ["O", 0.1808, 0.8456, 0.6139], ["Ca", 0.6879, 0.8179, 0.7011], ["O", 0.2045, 0.553, 0.8007], ["O", 0.0228, 0.0786, 0.7823], ["O", 0.5945, 0.8057, 0.7821], ["O", 0.7548, 0.9969, 0.7416], ["O", 0.2856, 0.1551, 0.7492], ["O", 0.506, 0.5211, 0.6174], ["O", 0.1733, 0.5279, 0.7119], ["O", 0.004, 0.6148, 0.7255], ["O", 0.1881, 0.2012, 0.6848], ["O", 0.9396, 0.4537, 0.7814], ["O", 0.0838, 0.6826, 0.8317], ["Ca", 0.4915, 0.8439, 0.9375], ["Ta", 0.192, 0.8662, 0.9166], ["Ca", 0.9918, 0.1929, 0.6992], ["O", 0.8067, 0.0299, 0.68], ["O", 0.3302, 0.6566, 0.6159], ["Ca", 0.4731, 0.1925, 0.7759], ["O", 0.3374, 0.5338, 0.66], ["O", 0.8891, 0.3931, 0.9097], ["Ta", 0.8324, 0.0314, 0.9369], ["O", 0.2056, 0.5628, 0.8907], ["O", 0.2864, 0.3266, 0.9137], ["Ca", 0.3443, 0.1576, 0.7013], ["Ca", 0.8158, 0.8661, 0.769], ["Ca", 0.807, 0.9835, 0.6356], ["Ta", 0.0359, 0.5102, 0.8161], ["Ta", 0.5161, 0.6753, 0.6398], ["O", 0.8526, 0.7024, 0.794], ["O", 0.488, 0.3945, 0.707], ["Ca", 0.1738, 0.5926, 0.7554], ["Ca", 0.5002, 0.1533, 0.9373], ["O", 0.6273, 0.0709, 0.8512], ["Ca", 0.2941, 0.4244, 0.7005], ["O", 0.0826, 0.2835, 0.7441], ["O", 0.2531, 0.3066, 0.8026], ["Ta", 0.1901, 0.2343, 0.7669], ["O", 0.579, 0.5199, 0.824], ["Ca", 0.6735, 0.5009, 0.6461], ["O", 0.9986, 0.0008, 0.6174], ["Ca", 0.3759, 0.2777, 0.8371], ["O", 0.5185, 0.7051, 0.8992], ["Ca", 0.9654, 0.8328, 0.9499], ["O", 0.026, 0.6787, 0.9219], ["O", 0.6057, 0.0858, 0.775], ["Ta", 0.772, 0.6081, 0.8267], ["Ca", 0.6673, 0.1077, 0.6926], ["O", 0.7467, 0.5332, 0.9101], ["Ca", 0.8384, 0.5678, 0.7567], ["O", 0.6195, 0.2427, 0.6639], ["Ca", 0.4867, 0.9592, 0.8194], ["Ta", 0.9974, 0.5021, 0.6963], ["O", 0.1691, 0.3545, 0.6164], ["Ca", 0.1675, 0.9276, 0.834], ["O", 0.6924, 0.8548, 0.9607], ["O", 0.5072, 0.9397, 0.7186], ["O", 0.3426, 0.4524, 0.8579], ["O", 0.1811, 0.8592, 0.9592], ["Ca", 0.6593, 0.6593, 0.9272], ["Ta", 0.1691, 0.498, 0.6389], ["O", 0.8466, 0.7422, 0.8544], ["O", 0.3618, 0.1974, 0.6147], ["Ca", 0.1767, 0.1702, 0.6385], ["Ca", 0.4215, 0.5783, 0.8025], ["O", 0.0119, 0.1628, 0.9188], ["Ca", 0.0267, 0.1664, 0.825], ["O", 0.8235, 0.639, 0.6155], ["O", 0.3328, 0.1893, 0.9618], ["O", 0.8268, 0.1668, 0.6151], ["O", 0.8412, 0.8731, 0.9177], ["O", 0.0117, 0.3668, 0.8405], ["Ca", 0.336, 0.8409, 0.6393], ["O", 0.3551, 0.0452, 0.6614], ["O", 0.6098, 0.4161, 0.7596], ["Ta", 0.5522, 0.9157, 0.7563], ["O", 0.9847, 0.501, 0.9636], ["Ca", 0.3574, 0.7327, 0.6976], ["O", 0.3786, 0.9311, 0.9123], ["O", 0.3607, 0.8081, 0.7651], ["O", 0.1589, 0.0191, 0.9204], ["O", 0.5071, 0.0109, 0.9643], ["Ta", 0.4892, 0.1581, 0.6341], ["Ca", 0.9613, 0.6192, 0.8768], ["Ta", 0.8418, 0.4851, 0.9363], ["O", 0.8987, 0.0944, 0.8641], ["O", 0.0293, 0.5112, 0.6158], ["O", 0.3693, 0.4464, 0.7577], ["O", 0.1607, 0.1208, 0.8524], ["Ca", 0.8085, 0.2481, 0.8671], ["O", 0.5043, 0.0217, 0.6144], ["Ca", 0.6732, 0.925, 0.8716], ["O", 0.6546, 0.6818, 0.6628], ["Ta", 0.1863, 0.1991, 0.9403], ["O", 0.6869, 0.342, 0.9588], ["O", 0.729, 0.6817, 0.7369], ["Ta", 0.3749, 0.6189, 0.8729], ["Ca", 0.856, 0.2307, 0.7563], ["O", 0.879, 0.5228, 0.67], ["O", 0.7995, 0.6269, 0.9626], ["O", 0.8367, 0.1548, 0.9639], ["Ca", 0.0078, 0.7104, 0.6398], ["O", 0.648, 0.3238, 0.6144], ["O", 0.4822, 0.6421, 0.7184], ["Ca", 0.8339, 0.3346, 0.6384], ["O", 0.0097, 0.0392, 0.9643], ["O", 0.8691, 0.3192, 0.7121], ["Ca", 0.9916, 0.9658, 0.8818], ["O", 0.5077, 0.8187, 0.6624], ["Ta", 0.5416, 0.5159, 0.7368], ["Ca", 0.15, 0.4964, 0.937], ["O", 0.1642, 0.6507, 0.6646], ["O", 0.6967, 0.0277, 0.9144], ["O", 0.8228, 0.4746, 0.8377], ["O", 0.439, 0.7485, 0.8444], ["O", 0.1749, 0.3328, 0.9639], ["O", 0.629, 0.8111, 0.6127], ["O", 0.0352, 0.3722, 0.6656], ["Ca", 0.127, 0.2956, 0.8793], ["O", 0.1322, 0.8511, 0.8793], ["O", 0.3368, 0.6537, 0.9607], ["O", 0.3741, 0.0856, 0.8159]]}, "structure_after_r2scan": {"lattice_angstrom": [[9.567, 5.524, 0.0], [-9.567, 5.524, 0.0], [0.0, 0.0, 48.617]], "sites_fractional": [["Ga", 0.0031, 0.502, 0.5764], ["Ga", 0.1674, 0.8361, 0.577], ["Ga", 0.0005, 0.9972, 0.5791], ["Ga", 0.1658, 0.3356, 0.5773], ["Ga", 0.3321, 0.6661, 0.5767], ["Ga", 0.3365, 0.1716, 0.5756], ["Ga", 0.5012, 0.5025, 0.5785], ["Ga", 0.6626, 0.8298, 0.5756], ["Ga", 0.5016, 0.0029, 0.5747], ["Ga", 0.6666, 0.3352, 0.5755], ["Ga", 0.8334, 0.6664, 0.5785], ["Ga", 0.8321, 0.1636, 0.5781], ["N", 0.1681, 0.6679, 0.5635], ["N", 0.335, 0.0043, 0.5633], ["N", 0.1667, 0.1683, 0.5649], ["N", 0.3344, 0.5007, 0.5642], ["N", 0.4969, 0.8337, 0.5635], ["N", 0.5016, 0.3388, 0.5634], ["N", 0.6667, 0.6654, 0.5639], ["N", 0.8326, 0.997, 0.5645], ["N", 0.6683, 0.1684, 0.5633], ["N", 0.8357, 0.5002, 0.564], ["N", 0.9991, 0.8328, 0.564], ["N", 0.9988, 0.3324, 0.5641], ["Ga", 0.1669, 0.667, 0.5237], ["Ga", 0.333, 0.0003, 0.5234], ["Ga", 0.1659, 0.1666, 0.5243], ["Ga", 0.3338, 0.4999, 0.5241], ["Ga", 0.4993, 0.833, 0.5234], ["Ga", 0.5003, 0.3348, 0.5235], ["Ga", 0.6669, 0.6659, 0.524], ["Ga", 0.8339, 0.9999, 0.5243], ["Ga", 0.6677, 0.1673, 0.5235], ["Ga", 0.8341, 0.5007, 0.5239], ["Ga", 0.9994, 0.8333, 0.5243], ["Ga", 0.9997, 0.3331, 0.524], ["N", 0.0, 0.5, 0.5105], ["N", 0.1667, 0.8333, 0.5105], ["N", 0.0, 0.0, 0.5105], ["N", 0.1667, 0.3333, 0.5105], ["N", 0.3333, 0.6667, 0.5105], ["N", 0.3333, 0.1667, 0.5105], ["N", 0.5, 0.5, 0.5105], ["N", 0.6667, 0.8333, 0.5105], ["N", 0.5, 0.0, 0.5105], ["N", 0.6667, 0.3333, 0.5105], ["N", 0.8333, 0.6667, 0.5105], ["N", 0.8333, 0.1667, 0.5105], ["Ga", 0.0, 0.5, 0.4703], ["Ga", 0.1667, 0.8333, 0.4703], ["Ga", 0.0, 0.0, 0.4703], ["Ga", 0.1667, 0.3333, 0.4703], ["Ga", 0.3333, 0.6667, 0.4703], ["Ga", 0.3333, 0.1667, 0.4703], ["Ga", 0.5, 0.5, 0.4703], ["Ga", 0.6667, 0.8333, 0.4703], ["Ga", 0.5, 0.0, 0.4703], ["Ga", 0.6667, 0.3333, 0.4703], ["Ga", 0.8333, 0.6667, 0.4703], ["Ga", 0.8333, 0.1667, 0.4703], ["N", 0.1667, 0.6667, 0.4571], ["N", 0.3333, 1.0, 0.4571], ["N", 0.1667, 0.1667, 0.4571], ["N", 0.3333, 0.5, 0.4571], ["N", 0.5, 0.8333, 0.4571], ["N", 0.5, 0.3333, 0.4571], ["N", 0.6667, 0.6667, 0.4571], ["N", 0.8333, 1.0, 0.4571], ["N", 0.6667, 0.1667, 0.4571], ["N", 0.8333, 0.5, 0.4571], ["N", 0.0, 0.8333, 0.4571], ["N", 1.0, 0.3333, 0.4571], ["Ga", 0.1667, 0.6667, 0.4169], ["Ga", 0.3333, 1.0, 0.4169], ["Ga", 0.1667, 0.1667, 0.4169], ["Ga", 0.3333, 0.5, 0.4169], ["Ga", 0.5, 0.8333, 0.4169], ["Ga", 0.5, 0.3333, 0.4169], ["Ga", 0.6667, 0.6667, 0.4169], ["Ga", 0.8333, 1.0, 0.4169], ["Ga", 0.6667, 0.1667, 0.4169], ["Ga", 0.8333, 0.5, 0.4169], ["Ga", 0.0, 0.8333, 0.4169], ["Ga", 1.0, 0.3333, 0.4169], ["N", 0.0, 0.5, 0.4037], ["N", 0.1667, 0.8333, 0.4037], ["N", 0.0, 0.0, 0.4037], ["N", 0.1667, 0.3333, 0.4037], ["N", 0.3333, 0.6667, 0.4037], ["N", 0.3333, 0.1667, 0.4037], ["N", 0.5, 0.5, 0.4037], ["N", 0.6667, 0.8333, 0.4037], ["N", 0.5, 0.0, 0.4037], ["N", 0.6667, 0.3333, 0.4037], ["N", 0.8333, 0.6667, 0.4037], ["N", 0.8333, 0.1667, 0.4037], ["Ga", 0.0, 0.5, 0.3634], ["Ga", 0.1667, 0.8333, 0.3634], ["Ga", 0.0, 0.0, 0.3634], ["Ga", 0.1667, 0.3333, 0.3634], ["Ga", 0.3333, 0.6667, 0.3634], ["Ga", 0.3333, 0.1667, 0.3634], ["Ga", 0.5, 0.5, 0.3634], ["Ga", 0.6667, 0.8333, 0.3634], ["Ga", 0.5, 0.0, 0.3634], ["Ga", 0.6667, 0.3333, 0.3634], ["Ga", 0.8333, 0.6667, 0.3634], ["Ga", 0.8333, 0.1667, 0.3634], ["N", 0.1667, 0.6667, 0.3503], ["N", 0.3333, 1.0, 0.3503], ["N", 0.1667, 0.1667, 0.3503], ["N", 0.3333, 0.5, 0.3503], ["N", 0.5, 0.8333, 0.3503], ["N", 0.5, 0.3333, 0.3503], ["N", 0.6667, 0.6667, 0.3503], ["N", 0.8333, 1.0, 0.3503], ["N", 0.6667, 0.1667, 0.3503], ["N", 0.8333, 0.5, 0.3503], ["N", 0.0, 0.8333, 0.3503], ["N", 1.0, 0.3333, 0.3503], ["H", 0.3333, 1.0, 0.3293], ["H", 0.1667, 0.1667, 0.3293], ["H", 0.3333, 0.5, 0.3293], ["H", 0.5, 0.8333, 0.3293], ["H", 0.6667, 0.6667, 0.3293], ["H", 0.6667, 0.1667, 0.3293], ["H", 0.8333, 0.5, 0.3293], ["H", 0.0, 0.8333, 0.3293], ["H", 1.0, 0.3333, 0.3293], ["Ga", 0.9993, 0.501, 0.0006], ["Ga", 0.1723, 0.8335, 0.9971], ["Ga", 0.9999, 0.0057, 0.002], ["Ga", 0.1657, 0.3316, 0.0016], ["Ga", 0.3339, 0.6665, 0.9973], ["Ga", 0.3322, 0.1642, 0.0003], ["Ga", 0.4985, 0.4987, 0.0071], ["Ga", 0.6685, 0.8389, 0.9987], ["Ga", 0.502, 0.0009, 0.0], ["Ga", 0.6729, 0.3317, 0.9985], ["Ga", 0.8245, 0.6542, 0.0003], ["Ga", 0.833, 0.1667, 0.0005], ["N", 0.169, 0.6683, 0.0124], ["N", 0.332, 0.9992, 0.0131], ["N", 0.1695, 0.1676, 0.0145], ["N", 0.3323, 0.4999, 0.0136], ["N", 0.4999, 0.831, 0.0126], ["N", 0.5032, 0.3322, 0.0123], ["N", 0.6652, 0.6687, 0.0131], ["N", 0.8321, 0.9996, 0.0143], ["N", 0.6681, 0.1678, 0.0138], ["N", 0.8315, 0.4963, 0.0144], ["N", 0.9975, 0.8301, 0.0106], ["N", 0.0008, 0.3339, 0.0135], ["Ga", 0.1675, 0.6676, 0.0526], ["Ga", 0.3328, 0.9989, 0.053], ["Ga", 0.1672, 0.1668, 0.054], ["Ga", 0.3314, 0.5009, 0.0541], ["Ga", 0.4998, 0.8328, 0.0526], ["Ga", 0.5009, 0.3311, 0.0537], ["Ga", 0.6685, 0.6695, 0.0539], ["Ga", 0.8326, 0.0, 0.0538], ["Ga", 0.6669, 0.1667, 0.0533], ["Ga", 0.833, 0.4989, 0.0537], ["Ga", 0.0007, 0.8327, 0.0522], ["Ga", 0.9993, 0.3332, 0.0534], ["N", 0.0, 0.5, 0.0666], ["N", 0.1667, 0.8333, 0.0666], ["N", 0.0, 0.0, 0.0666], ["N", 0.1667, 0.3333, 0.0666], ["N", 0.3333, 0.6667, 0.0666], ["N", 0.3333, 0.1667, 0.0666], ["N", 0.5, 0.5, 0.0666], ["N", 0.6667, 0.8333, 0.0666], ["N", 0.5, 0.0, 0.0666], ["N", 0.6667, 0.3333, 0.0666], ["N", 0.8333, 0.6667, 0.0666], ["N", 0.8333, 0.1667, 0.0666], ["Ga", 0.0, 0.5, 0.1068], ["Ga", 0.1667, 0.8333, 0.1068], ["Ga", 0.0, 0.0, 0.1068], ["Ga", 0.1667, 0.3333, 0.1068], ["Ga", 0.3333, 0.6667, 0.1068], ["Ga", 0.3333, 0.1667, 0.1068], ["Ga", 0.5, 0.5, 0.1068], ["Ga", 0.6667, 0.8333, 0.1068], ["Ga", 0.5, 0.0, 0.1068], ["Ga", 0.6667, 0.3333, 0.1068], ["Ga", 0.8333, 0.6667, 0.1068], ["Ga", 0.8333, 0.1667, 0.1068], ["N", 0.1667, 0.6667, 0.12], ["N", 0.3333, 1.0, 0.12], ["N", 0.1667, 0.1667, 0.12], ["N", 0.3333, 0.5, 0.12], ["N", 0.5, 0.8333, 0.12], ["N", 0.5, 0.3333, 0.12], ["N", 0.6667, 0.6667, 0.12], ["N", 0.8333, 1.0, 0.12], ["N", 0.6667, 0.1667, 0.12], ["N", 0.8333, 0.5, 0.12], ["N", 0.0, 0.8333, 0.12], ["N", 1.0, 0.3333, 0.12], ["Ga", 0.1667, 0.6667, 0.1603], ["Ga", 0.3333, 1.0, 0.1603], ["Ga", 0.1667, 0.1667, 0.1603], ["Ga", 0.3333, 0.5, 0.1603], ["Ga", 0.5, 0.8333, 0.1603], ["Ga", 0.5, 0.3333, 0.1603], ["Ga", 0.6667, 0.6667, 0.1603], ["Ga", 0.8333, 1.0, 0.1603], ["Ga", 0.6667, 0.1667, 0.1603], ["Ga", 0.8333, 0.5, 0.1603], ["Ga", 0.0, 0.8333, 0.1603], ["Ga", 1.0, 0.3333, 0.1603], ["N", 0.0, 0.5, 0.1734], ["N", 0.1667, 0.8333, 0.1734], ["N", 0.0, 0.0, 0.1734], ["N", 0.1667, 0.3333, 0.1734], ["N", 0.3333, 0.6667, 0.1734], ["N", 0.3333, 0.1667, 0.1734], ["N", 0.5, 0.5, 0.1734], ["N", 0.6667, 0.8333, 0.1734], ["N", 0.5, 0.0, 0.1734], ["N", 0.6667, 0.3333, 0.1734], ["N", 0.8333, 0.6667, 0.1734], ["N", 0.8333, 0.1667, 0.1734], ["Ga", 0.0, 0.5, 0.2137], ["Ga", 0.1667, 0.8333, 0.2137], ["Ga", 0.0, 0.0, 0.2137], ["Ga", 0.1667, 0.3333, 0.2137], ["Ga", 0.3333, 0.6667, 0.2137], ["Ga", 0.3333, 0.1667, 0.2137], ["Ga", 0.5, 0.5, 0.2137], ["Ga", 0.6667, 0.8333, 0.2137], ["Ga", 0.5, 0.0, 0.2137], ["Ga", 0.6667, 0.3333, 0.2137], ["Ga", 0.8333, 0.6667, 0.2137], ["Ga", 0.8333, 0.1667, 0.2137], ["N", 0.1667, 0.6667, 0.2268], ["N", 0.3333, 1.0, 0.2268], ["N", 0.1667, 0.1667, 0.2268], ["N", 0.3333, 0.5, 0.2268], ["N", 0.5, 0.8333, 0.2268], ["N", 0.5, 0.3333, 0.2268], ["N", 0.6667, 0.6667, 0.2268], ["N", 0.8333, 1.0, 0.2268], ["N", 0.6667, 0.1667, 0.2268], ["N", 0.8333, 0.5, 0.2268], ["N", 0.0, 0.8333, 0.2268], ["N", 1.0, 0.3333, 0.2268], ["H", 0.3333, 1.0, 0.2478], ["H", 0.1667, 0.1667, 0.2478], ["H", 0.3333, 0.5, 0.2478], ["H", 0.5, 0.8333, 0.2478], ["H", 0.6667, 0.6667, 0.2478], ["H", 0.6667, 0.1667, 0.2478], ["H", 0.8333, 0.5, 0.2478], ["H", 0.0, 0.8333, 0.2478], ["H", 1.0, 0.3333, 0.2478], ["O", 0.1802, 0.8395, 0.6136], ["Ca", 0.6892, 0.7932, 0.7022], ["O", 0.1776, 0.5021, 0.8006], ["O", 0.987, 0.0783, 0.7812], ["O", 0.5629, 0.7865, 0.7848], ["O", 0.7191, 0.9483, 0.7411], ["O", 0.2562, 0.131, 0.7498], ["O", 0.5068, 0.521, 0.6168], ["O", 0.1543, 0.5046, 0.7088], ["O", 0.9688, 0.5637, 0.7288], ["O", 0.1891, 0.194, 0.6844], ["O", 0.9088, 0.412, 0.7844], ["O", 0.0923, 0.6659, 0.8298], ["Ca", 0.4873, 0.8399, 0.937], ["Ta", 0.1862, 0.8554, 0.9174], ["Ca", 0.9901, 0.1815, 0.6974], ["O", 0.8106, 0.0038, 0.6806], ["O", 0.3308, 0.6549, 0.6157], ["Ca", 0.4502, 0.1664, 0.7766], ["O", 0.3348, 0.5241, 0.6589], ["O", 0.8902, 0.3917, 0.9102], ["Ta", 0.829, 0.0242, 0.9367], ["O", 0.2011, 0.5715, 0.8924], ["O", 0.2856, 0.3049, 0.9133], ["Ca", 0.3369, 0.1405, 0.7017], ["Ca", 0.7848, 0.8396, 0.7728], ["Ca", 0.8138, 0.9705, 0.6356], ["Ta", 0.019, 0.4831, 0.8172], ["Ta", 0.5119, 0.671, 0.6399], ["O", 0.832, 0.6849, 0.7976], ["O", 0.4775, 0.3791, 0.7094], ["Ca", 0.1496, 0.5273, 0.7543], ["Ca", 0.501, 0.1559, 0.9373], ["O", 0.6504, 0.04, 0.8488], ["Ca", 0.2946, 0.4174, 0.6984], ["O", 0.069, 0.2768, 0.7437], ["O", 0.2421, 0.2726, 0.803], ["Ta", 0.1731, 0.2218, 0.767], ["O", 0.5625, 0.4972, 0.8262], ["Ca", 0.6753, 0.5004, 0.6442], ["O", 0.0068, 0.0035, 0.6164], ["Ca", 0.3725, 0.2604, 0.8381], ["O", 0.5116, 0.6907, 0.8988], ["Ca", 0.9587, 0.8241, 0.9503], ["O", 0.9984, 0.6706, 0.9215], ["O", 0.5682, 0.0465, 0.7738], ["Ta", 0.7541, 0.6019, 0.8313], ["Ca", 0.6472, 0.0642, 0.6872], ["O", 0.6982, 0.4856, 0.9138], ["Ca", 0.8156, 0.5383, 0.7616], ["O", 0.6243, 0.2294, 0.6625], ["Ca", 0.4996, 0.9419, 0.8189], ["Ta", 0.9693, 0.4662, 0.6977], ["O", 0.1673, 0.354, 0.6156], ["Ca", 0.1824, 0.9104, 0.8358], ["O", 0.688, 0.8505, 0.9606], ["O", 0.4882, 0.9429, 0.7181], ["O", 0.3247, 0.4371, 0.8584], ["O", 0.1736, 0.8414, 0.959], ["Ca", 0.6491, 0.6461, 0.9279], ["Ta", 0.1657, 0.4975, 0.639], ["O", 0.802, 0.7507, 0.8554], ["O", 0.3637, 0.1981, 0.6141], ["Ca", 0.181, 0.1739, 0.6378], ["Ca", 0.4042, 0.56, 0.8052], ["O", 0.0103, 0.1611, 0.9202], ["Ca", 0.0182, 0.1477, 0.826], ["O", 0.8276, 0.6458, 0.6153], ["O", 0.3282, 0.177, 0.9622], ["O", 0.821, 0.1515, 0.6151], ["O", 0.8341, 0.864, 0.9177], ["O", 0.9976, 0.3556, 0.8454], ["Ca", 0.3378, 0.8402, 0.6395], ["O", 0.3547, 0.0439, 0.6607], ["O", 0.5819, 0.3947, 0.7631], ["Ta", 0.5235, 0.8828, 0.7538], ["O", 0.9806, 0.497, 0.9637], ["Ca", 0.3419, 0.722, 0.7003], ["O", 0.3745, 0.9311, 0.9128], ["O", 0.3325, 0.7449, 0.7537], ["O", 0.1481, 0.0036, 0.9202], ["O", 0.5051, 0.0074, 0.9637], ["Ta", 0.4901, 0.1559, 0.6335], ["Ca", 0.0006, 0.5826, 0.8775], ["Ta", 0.8316, 0.4789, 0.9363], ["O", 0.9091, 0.0781, 0.8665], ["O", 0.0252, 0.5076, 0.6152], ["O", 0.3428, 0.4283, 0.7583], ["O", 0.1588, 0.0968, 0.8522], ["Ca", 0.8005, 0.206, 0.8737], ["O", 0.5027, 0.0191, 0.6139], ["Ca", 0.6873, 0.89, 0.8708], ["O", 0.6483, 0.6709, 0.6627], ["Ta", 0.1829, 0.1887, 0.9412], ["O", 0.6862, 0.3328, 0.9605], ["O", 0.7132, 0.6572, 0.7404], ["Ta", 0.3635, 0.6056, 0.8736], ["Ca", 0.8378, 0.186, 0.7567], ["O", 0.8754, 0.5109, 0.6701], ["O", 0.7911, 0.6201, 0.9629], ["O", 0.8324, 0.1476, 0.9636], ["Ca", 0.0104, 0.7007, 0.6395], ["O", 0.6487, 0.3227, 0.6137], ["O", 0.4751, 0.6288, 0.7194], ["Ca", 0.8315, 0.3239, 0.6373], ["O", 0.0071, 0.0318, 0.9642], ["O", 0.8483, 0.2804, 0.7106], ["Ca", 0.9867, 0.936, 0.8813], ["O", 0.5042, 0.8137, 0.6639], ["Ta", 0.5236, 0.4977, 0.7393], ["Ca", 0.1395, 0.483, 0.9381], ["O", 0.1709, 0.6502, 0.6623], ["O", 0.7001, 0.0239, 0.9123], ["O", 0.826, 0.4867, 0.8419], ["O", 0.4241, 0.7249, 0.8439], ["O", 0.1786, 0.3284, 0.9639], ["O", 0.6269, 0.8087, 0.6131], ["O", 0.0266, 0.3615, 0.6641], ["Ca", 0.124, 0.265, 0.8798], ["O", 0.1293, 0.8265, 0.8796], ["O", 0.3325, 0.6484, 0.9603], ["O", 0.3814, 0.071, 0.8179]]}, "definitions": "The barrier for holes is the channel's valence edge less the insulator's, and that for electrons is the insulator's conduction edge less the channel's. By our own rule, the glass's valence edge passes over one filled level for every 20 anions, which in oxides usually puts it 0.2 to 0.7 eV under the highest, and with nitrogen can put it further. Its conduction edge passes over up to as many empty levels that are spread over fewer than ten atoms.", "run_times": ["r²SCAN and HSE06 on the channel's crystal (4 atoms): 11 s on 16 vCPUs (Intel Xeon).", "melt, quench and vibrations of the glass with PET-MAD, 6 runs (98 atoms): 1,698 to 3,308 s each on 4 vCPUs (AMD EPYC).", "r²SCAN relaxation of the glass in the DFT code, 6 runs (98 atoms): 259 to 681 s each on 16 vCPUs (Intel Xeon).", "levels of the glass in the DFT code, once with HSE06 and twice with dielectric-dependent PBE0, 6 runs (98 atoms): 343 to 1,263 s each on 16 vCPUs (Intel Xeon).", "melt and quench of the insulator on the channel with PET-MAD, 10 runs (290 atoms): 857 to 1,846 s each on 16 vCPUs (AMD EPYC, Intel Xeon).", "r²SCAN relaxation of the stack in the DFT code, 10 runs (380 atoms): 488 to 1,270 s each on 16 vCPUs (Intel Xeon)."]}